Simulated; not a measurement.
{"formula": "Cr2SeSBr2", "space_group": "Pmm2", "property": "orbital make-up of the electronic states", "method": {"name": "r²SCAN+rVV10, with Löwdin's projections of the states", "program": "our DFT code", "known_error": "In our tests on 61 crystals, our DFT code and VASP agreed within 0.05 eV on a centre and 1 point on a share nine times in ten, but another choice of orbitals often changes a share by 10 to 60% of itself, and typically moves a centre by 0.1 eV, or by 0.3 for an early metal's d and 0.7 for a metal's p."}, "notes": ["Our DFT code projects the states on free atoms' orbitals, made orthogonal by Löwdin's method, and our own script averages over energy, so counts and shares are approximate.", "A shell's centre is the mean energy of the middle 80% of its filled states, over all its element's atoms, and its marks are the means around their 10% and 90% points. Its count includes its share of the bonds, so a formally empty shell has one too.", "Energies are from the valence-band top, and states are counted down to −17 eV. A shell may have gaps between its marks, so its centre is a mean and needn't be a level. Weight in a distant band can pull a mark far out, and the centre too.", "The shares of the highest filled and the lowest empty state are means over any states that are degenerate with them. Those within 0.3 eV can differ, since a flatter band nearby can outweigh that state.", "The rest of the states lies in shells that aren't named, such as most elements' outer s, or in no orbital, as between the atoms. Most metals' empty p shells aren't projected on, so their neighbours' counts and shares take in part of that weight.", "These states are calculated without spin–orbit coupling, which would split Br 4p and Se 4p.", "The remaining notes are on the crystal's structure and ground state.", "Without a U, the gap in r²SCAN+rVV10 of a compound with moments on an open d shell can be several times too narrow.", "r²SCAN+rVV10 can choose the wrong magnetic order, or give one to a crystal that really has none."], "caution": "The crystal's structure or ground state is in some doubt; see the notes after the results.", "values": {"filled_shells": {"Cr 3d": {"electrons_per_atom": 4.7, "centre_eV": -2.17, "lower_mark_eV": -4.9, "upper_mark_eV": -0.8}, "Se 4p": {"electrons_per_atom": 4.5, "centre_eV": -2.87, "lower_mark_eV": -5.0, "upper_mark_eV": -0.8}, "S 3p": {"electrons_per_atom": 4.7, "centre_eV": -3.0, "lower_mark_eV": -5.0, "upper_mark_eV": -1.0}, "Br 4p": {"electrons_per_atom": 5.4, "centre_eV": -2.67, "lower_mark_eV": -4.3, "upper_mark_eV": -0.9}}, "shares_within_0.3_eV_of_the_valence_band_top_percent": {"Br 4p": 42, "Cr 3d": 29, "Se 4p": 14, "S 3p": 13, "the rest": 2}, "shares_within_0.3_eV_of_the_conduction_band_bottom_percent": {"Cr 3d": 70, "Se 4p": 6, "S 3p": 6, "Br 4p": 6, "the rest": 13}, "shares_of_the_highest_filled_state_percent": {"Br 4p": 44, "Cr 3d": 38, "Se 4p": 9, "S 3p": 7, "the rest": 1}, "shares_of_the_lowest_empty_state_percent": {"Cr 3d": 75, "Br 4p": 4, "Se 4p": 3, "the rest": 18}, "other_spins_edge_below_the_valence_band_top_eV": 0.17, "other_spins_edge_above_the_conduction_band_bottom_eV": 1.19, "top_and_bottom_have_opposite_spins": false}, "structure": {"cell": {"a": 3.568, "b": 4.902, "c": 7.861}, "sites": [["Cr", "1a", 0, 0, 0], ["Cr", "1d", 0.5, 0.5, 0.2628], ["Se", "1b", 0, 0.5, 0.0426], ["S", "1c", 0.5, 0, 0.2061], ["Br", "1b", 0, 0.5, 0.4866], ["Br", "1c", 0.5, 0, 0.7748]], "relaxed_in": "r²SCAN+rVV10", "starting_structure": "a calculated one, made by putting other elements into a structure from the Materials Project or the Crystallography Open Database and relaxing it with the learned potential PET-OMat"}, "ground_state": {"method": "r²SCAN+rVV10", "program": "our DFT code", "energy_above_hull_meV_per_atom": 18, "magnetic_order": "ferromagnetic", "kind_of_order_is_decided_in_this_method": false}, "notes_on_the_results": {"notes": ["The remaining notes are on the crystal's structure and ground state.", "The magnetic order is undecided, since the lowest states are too close to rank with confidence.", "The gap depends on the order: in r²SCAN+rVV10 and on the same k-points, another state, with opposed spins and no net moment, has a gap that is 0.15 eV wider."]}, "run_times": {"this_property": ["Our DFT code, r²SCAN+rVV10 single point with density of states (6 atoms, 192 k-points, 1,344-point k-mesh for the density of states, spin-polarised): 79 s on 16 vCPUs (Intel Xeon)."]}}